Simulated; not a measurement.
{"formula": "CaPt2O6", "space_group": "P-31m", "property": "relaxed structure and formation energy", "method": {"name": "r²SCAN", "program": "our DFT code", "known_error": "On oxides and halides in our tests, it missed measured formation enthalpies by 0.07 eV per atom and volumes by 1% on average. Its competing phases and elements may have used one too. Put on one zero, their energies agreed within 0.13 meV per atom in nine of ten, but about one magnetic run in fifty ended in another state."}, "notes": ["A learned potential took the relaxation's first steps, and DFT finished it. No distortion of lower symmetry was looked for, except any that an order of spins or orbitals brings, so the crystal may be unstable against one.", "The values with spin–orbit coupling rest on a further run, with no atom moved and the spins started along c. All the others leave it out. In our tests on six compounds, our DFT code and VASP differed by 0.01 eV per atom on average in the coupling's effect on the formation energy.", "The hull is built from a list of measured and predicted phases of these elements, in the same method. Most of those were relaxed by a learned potential and then loosely by DFT, which in a few left the potential's cell as it was.", "In our tests the cohesive energies of 22 transition metals missed by 0.4 eV per atom on average, and a compound carries its elements' errors in proportion.", "The states at the Fermi level are averaged over about 0.1 eV.", "The formation energy is relative to fcc Ca, fcc Pt and O₂ molecules.", "Our list of phases has no other structure of this formula, so none was compared.", "Without a U, r²SCAN can turn an insulating oxide or halide with moments into a metal.", "The magnetic orders were compared without spin–orbit coupling, which is strong on Pt, and can change which is lowest.", "r²SCAN can give a metal moments that are too large, or that the real one lacks, and can choose the wrong order."], "caution": "Some of these results are doubtful; see the notes after them.", "values": {"formation_energy_eV_per_atom": -1.142, "energy_above_hull_meV_per_atom": 80, "cohesive_energy_eV_per_atom": 4.53, "band_gap_eV": 0.0, "states_at_fermi_level_per_eV_per_atom": 0.63, "unenhanced_sommerfeld_coefficient_mJ_per_K2_per_mol_of_atoms": 1.49, "density_g_per_cm3": 7.52, "volume_Å3_per_atom": 12.91, "magnetic_order": "ferromagnetic", "kind_of_order_is_decided_in_this_method": true, "net_moment_μB_per_formula_unit": 2.0, "formation_energy_with_spin_orbit_eV_per_atom": -1.175, "band_gap_with_spin_orbit_eV": 0.0, "states_at_fermi_level_with_spin_orbit_per_eV_per_atom": 0.79, "dimensions_of_bonding": 3, "is_polar": false, "nearest_neighbours_Å": {"Pt–O": 1.97, "Ca–O": 2.36}, "neighbours": {"Ca": "6 O at 2.36 Å [CaO₆ octahedron]", "Pt": "6 O at 1.97 Å [PtO₆ octahedron, angles 80 to 94°]", "O": "2 Pt at 1.97 Å (100° apart) and 1 Ca at 2.36 Å"}, "shortest_distances_of_other_pairs_Å": {"Pt–Pt": 3.02, "Ca–Pt": 3.89}, "lowest_mixture_of_other_formulas": [{"formula": "Ca2Pt3O8", "space_group": "R-3m", "share_of_atoms": 0.722, "formation_energy_eV_per_atom": -1.543, "structure_is_from": "the Materials Project"}, {"formula": "PtO2", "space_group": "Pnnm", "share_of_atoms": 0.167, "formation_energy_eV_per_atom": -0.625, "structure_is_from": "the Materials Project"}, {"formula": "O2", "space_group": "C2/m", "share_of_atoms": 0.111, "formation_energy_eV_per_atom": -0.028, "structure_is_from": "the Materials Project"}], "energy_above_that_mixture_meV_per_atom": 80}, "structure": {"cell": {"a": 5.222, "c": 4.921}, "sites": [["Ca", "1a", 0, 0, 0], ["Pt", "2d", "1/3", "2/3", 0.5], ["O", "6k", 0.3639, 0, 0.2847]], "relaxed_in": "r²SCAN", "before_relaxation": {"source": "a calculated one from the Alexandria database", "space_group": "P-31m", "cell": {"a": 5.295, "c": 4.98}, "sites": [["Ca", "1a", 0, 0, 0], ["Pt", "2d", "1/3", "2/3", 0.5], ["O", "6k", 0.3632, 0, 0.2842]]}}, "notes_on_the_results": {"notes": ["Through its 6 O, Ca shares corners with 12 Pt. Through its 6 O, Pt shares edges with 3 Pt, and corners with 6 Ca.", "The Pt ions lie on a symmetry axis and, by a rough count from the net moment, may have their d level partly filled. Uniform strains that split it led to no clearly lower state, but no run started from a Jahn–Teller distortion that alternates from ion to ion. So r²SCAN could have missed a gap that needs such a distortion, or an order of the orbitals or charges.", "Spin–orbit coupling's change in the states at the Fermi level is so large that it may come from a sharp peak in the density of states, and is then unreliable."]}, "run_times": {"relaxation_and_ground_state": ["The learned potential PET-MAD, first guess at the structure, which DFT may not use (9 atoms): 15 s on 4 vCPUs (AMD EPYC).", "Our DFT code, r²SCAN single point, 12 runs: from 7 s (9 atoms, 7×7×7 k-mesh, light settings) to 18 s (18 atoms, 150 k-points, spin-polarised, light settings) on 4 vCPUs (AMD EPYC), summing to 2.6 min.", "Our DFT code, r²SCAN single point, 7 runs (spin-polarised): from 8 s (9 atoms, 10×10×10 k-mesh) to 35 s (36 atoms, 96 k-points, light settings) on 16 vCPUs (AMD EPYC), summing to 2.0 min.", "Our DFT code, r²SCAN relaxation, 4 runs (spin-polarised): from 10 s (9 atoms, 392 k-points, 6 steps) to 41 s (9 atoms, 300 k-points, 7 steps) on 16 vCPUs (AMD EPYC), summing to 93 s.", "Our DFT code, r²SCAN single point, 3 runs (9 atoms, spin-polarised, light settings): from 59 s (7×7×7 k-mesh) to 3.6 min (6×6×6 k-mesh) on 4 vCPUs (AMD EPYC), summing to 7.2 min.", "Our DFT code, r²SCAN single point with band energies, 3 runs (9 atoms, 10×10×10 k-mesh, spin-polarised): from 12 s (bands at 36 k-points) to 20 s (bands at 266 k-points) on 16 vCPUs (AMD EPYC), summing to 47 s.", "Our DFT code, r²SCAN single point with density of states (9 atoms, 6×6×6 k-mesh, 12×12×12 k-mesh for the density of states, spin-polarised): 9 s on 16 vCPUs (AMD EPYC).", "Our DFT code, r²SCAN+SOC single point with density of states (9 atoms, 6×6×6 k-mesh, 12×12×12 k-mesh for the density of states): 2.9 min on 16 vCPUs (Intel Xeon).", "Together these used 2.6 vCPU-hours."]}}